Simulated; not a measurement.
{"formula": "In3Zr3TiS8", "space_group": "R-3m", "property": "magnetic ground state among collinear orders", "method": {"name": "r²SCAN", "program": "dft", "known_error": "On metals with no moment on V to Ni or in an f shell in our tests, it told rightly whether a magnet has a net moment or is an antiferromagnet in 4 of 7, gave moments to 7 of 18 that have no magnetic order, and made weak magnets' moments several times too large. Its competing phases and elements may have used any of our builds. Put on one zero, their energies agreed within 0.13 meV per atom in nine of ten, but about one magnetic run in fifty ended in another state."}, "notes": ["The moments are spins alone, and a site's is that within a sphere whose radius is about 0.4 of its atom's shortest bond.", "Without a U, r²SCAN can turn an insulating sulfide or selenide with moments into a metal, as r²SCAN did GaV₄S₈ in our tests, though most such metals had no gap in HSE06 either.", "r²SCAN can give a metal moments that are too large, or that the real one lacks, and can choose the wrong order."], "caution": "Some of these results are doubtful; see the notes after them.", "structure": {"cell": {"a": 7.205, "c": 23.299}, "sites": [["In", "9d", 0.5, 0, 0.5], ["Zr", "9e", 0.5, 0, 0], ["Ti", "3a", 0, 0, 0], ["S", "6c", 0, 0, 0.2677], ["S", "18h", 0.162, 0.838, 0.064]], "relaxed_in": "r²SCAN", "starting_structure": "a calculated one from the Alexandria database"}, "values": {"magnetic_order": "antiferromagnetic", "kind_of_order_is_decided_in_this_method": false, "net_moment_μB_per_formula_unit": 0.0, "site_moments_μB": {"Zr": [0.04, -0.04], "Ti": [0.62, -0.62]}, "list_of_orders": [{"order": "the ground state's order (spins opposed in none of the Ti–Ti pairs at 7.20 Å and all at 8.83 Å)", "energy_meV_per_magnetic_atom": -5.5}, {"order": "parallel spins", "energy_meV_per_magnetic_atom": 0}, {"order": "spins opposed in 2/3 of the Ti–Ti pairs at 7.20 Å and 2/3 at 8.83 Å", "energy_meV_per_magnetic_atom": 2.2}, {"order": "spins opposed in 2/3 of the Ti–Ti pairs at 7.20 Å and 1/3 at 8.83 Å", "energy_meV_per_magnetic_atom": 3.7}]}, "ground_state": {"method": "r²SCAN", "program": "dft", "energy_above_hull_meV_per_atom": 64}, "notes_on_the_results": {"notes": ["By their coarse meshes of k-points, the list's energies can be several meV off.", "The magnetic order is undecided, since the lowest states are too close to rank with confidence. One of them has a net moment of 0.8 μB per formula unit, and the values are for another. Spins are parallel out to 7.21 Å, and opposed in all of the Ti–Ti pairs at 8.81 Å and in all at 11.38 Å. The spins form alternating (001) layers, 7.8 Å apart. With its spins parallel, the net moment is 0.77 μB per formula unit, which counts the spin outside the spheres too.", "This is the lowest state found from seven collinear starts. The list's distances and energies, per Ti, are from rougher runs with fewer k-points, on the structure relaxed from parallel spins. With the two compared states relaxed and with the full k-points, this state lies 2.2 meV per Ti below parallel spins. The list leaves out the state without moments, which lies at +43."]}}